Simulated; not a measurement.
{"formula": "GaAlAs2", "space_group": "P-4m2", "property": "a dopant's or impurity's charge states, levels and formation energy", "of": {"defect": "Pd on Al's site"}, "series": ["Guests on Al's site in GaAlAs2 (P-4m2)", "Pd on Al's site in different crystals"], "results": {"r²SCAN": {"method": {"name": "r²SCAN supercell at one k-point, searched from several starting structures in PBEsol, corrected for its size, and set against HSE06's band edges, with the energies of the states that are stable or nearly so from a larger supercell of 96 atoms at four k-points", "program": "VASP 6.6.1 for the supercells and the alignment of the band edges, and our DFT code for the host's permittivities, gap in HSE06 and competing phases, with our own scripts for the search, the relaxations and the size correction", "known_error": "As it's run here, against 33 measured levels of 4d and 5d metals on a site (21 in Si or Ge), this method was 0.18 eV off on average, or 14% of the gap (35% at worst), and mostly too high, where guessing mid-gap is 26% off. Any that it didn't find in the gap (5) count as at its edge. That passed our mark. The tests of the method as it's run here weren't blind: the calculation, and our rules for which values count, were refined after results on those cases had been seen, though nothing was fitted to them. Formation energies were checked only for 8 interstitial 3d metals in Si, and were 0.43 eV (16%) from measured ones on average, and mostly too low.", "formation_energies": "They are VASP's, all raised by 0.01 eV, which is our DFT code's difference from it on single points at a charge of −1, each with its own elements. That is because VASP's PAW files here are lighter."}, "values": {"host_band_gap_in_HSE06_eV": 1.85, "stable_charges": [1, 0, -1, -2], "further_charges_may_be_stable": true, "transition_levels": [{"charges": "+1/0", "above_valence_band_eV": 0.25, "below_conduction_band_eV": 1.6}, {"charges": "0/-1", "above_valence_band_eV": 0.89, "below_conduction_band_eV": 0.96}, {"charges": "-1/-2", "above_valence_band_eV": 1.45, "below_conduction_band_eV": 0.4}], "formation_energy_with_fermi_level_at_valence_band_top_eV": {"+1": 1.91, "0": 2.16, "-1": 3.04, "-2": 4.5, "-3": 6.39}, "formation_energy_with_fermi_level_in_mid_gap_eV": 2.12, "growth_for_these_energies": {"favours_the_defect": "most", "chemical_potentials_from_elements_at_0_K_eV": {"Pd": -0.75, "Al": -1.11}, "in_equilibrium_with": ["solid PdAs₂ from the Materials Project", "solid AlAs from the Materials Project", "solid PdAl from the Materials Project"]}, "unpaired_electrons": {"+1": null, "0": null, "-1": null, "-2": 1}, "capture_of_a_carrier": {"check_of_the_relaxation_energy": {"method": "r²SCAN in VASP, on its own structures, corrected for each cell's size", "in_the_first_supercell_at_one_k_point_eV": 0.2, "in_96_atoms_with_four_k_points_eV": 0.17}, "charge_before": 0, "captures": "electron", "zero_phonon_line_eV": 0.96, "relaxation_energy_eV": 0.2, "mean_phonon_energy_meV": 24, "huang_rhys_factor": 8.2, "classical_barrier_to_nonradiative_capture_eV": 0.73, "emission_peak_if_radiative_eV": 0.76, "emission_width_at_300_K_eV": 0.25}}, "bader_charges": {"method": "Bader's partition of r²SCAN's density in our DFT code, on VASP's structures and spins, in units of e. They are usually much smaller than formal charges.", "by_the_cell's_charge": {"+2": {"guest": -0.05, "atom_that_it_replaces": 2.11, "nearest_neighbours": [{"element": "As", "count": 4, "mean_charge": -0.76, "in_the_perfect_crystal": -1.45}]}, "+1": {"guest": -0.07, "atom_that_it_replaces": 2.11, "nearest_neighbours": [{"element": "As", "count": 4, "mean_charge": -0.82, "in_the_perfect_crystal": -1.45}]}, "0": {"guest": -0.05, "atom_that_it_replaces": 2.11, "nearest_neighbours": [{"element": "As", "count": 4, "mean_charge": -0.91, "in_the_perfect_crystal": -1.45}]}, "−1": {"guest": -0.1, "atom_that_it_replaces": 2.11, "nearest_neighbours": [{"element": "As", "count": 4, "mean_charge": -0.97, "in_the_perfect_crystal": -1.45}]}, "−2": {"guest": -0.19, "atom_that_it_replaces": 2.11, "nearest_neighbours": [{"element": "As", "count": 4, "mean_charge": -1.02, "in_the_perfect_crystal": -1.45}]}}}, "second_code": {"method": "Our DFT code repeated the stable states in r²SCAN as single points on VASP's structures and spins, with its own PAW files and its own energies of the elements. It then searched each for a lower electronic state, with the spin free and the atoms held. The structures, the band edges, any change in a larger supercell and any hydrogen-like estimate are taken from the first calculation, so those aren't checked.", "levels_above_valence_band": {"(+1/0)": {"VASP_eV": 0.25, "dft_eV": 0.23, "difference_as_percent_of_the_gap": -0.7}, "(0/−1)": {"VASP_eV": 0.89, "dft_eV": 0.89, "difference_as_percent_of_the_gap": -0.1}, "(−1/−2)": {"VASP_eV": 1.45, "dft_eV": 1.44, "difference_as_percent_of_the_gap": -0.5}}, "formation_energy_from_the_elements_in_mid_gap": {"VASP_eV": 2.47, "dft_eV": 2.48, "difference_as_percent": 0.5}, "search_by_charge": {"+2": "It found no state more than 0.05 eV lower.", "+1": "It found no state more than 0.05 eV lower.", "0": "It found no state more than 0.05 eV lower.", "−1": "It found no state more than 0.05 eV lower.", "−2": "It found no state more than 0.05 eV lower."}}}, "HSE06": {"method": {"name": "HSE06 supercell at one k-point, with the atoms relaxed from where r²SCAN left them after a search in PBEsol, and corrected for its size, with r²SCAN's changes of energy in a larger supercell of 96 atoms at four k-points", "program": "Our DFT code, after the semilocal runs in VASP 6.6.1, with our own scripts for the search, the relaxations and the size correction", "known_error": "As it's run here, against 33 measured levels of 4d and 5d metals on a site (21 in Si or Ge), this method was 0.12 eV off on average, or 10% of the gap (32% at worst), and mostly too high, where guessing mid-gap is 26% off. Any that it didn't find in the gap (6) count as at its edge. That passed our mark. The tests of the method as it's run here weren't blind: the calculation, and our rules for which values count, were refined after results on those cases had been seen, though nothing was fitted to them."}, "values": {"host_band_gap_eV": 1.85, "stable_charges": [1, 0, -1, -2], "transition_levels": [{"charges": "+1/0", "above_valence_band_eV": 0.14, "below_conduction_band_eV": 1.71}, {"charges": "0/-1", "above_valence_band_eV": 0.8, "below_conduction_band_eV": 1.04}, {"charges": "-1/-2", "above_valence_band_eV": 1.4, "below_conduction_band_eV": 0.45}], "capture_of_a_carrier": {"check_of_the_relaxation_energy": {"method": "r²SCAN in VASP, on its own structures, corrected for each cell's size", "in_the_first_supercell_at_one_k_point_eV": 0.2, "in_96_atoms_with_four_k_points_eV": 0.17}, "charge_before": 0, "captures": "electron", "zero_phonon_line_eV": 1.04, "relaxation_energy_eV": 0.21, "mean_phonon_energy_meV": 24, "huang_rhys_factor": 8.9, "classical_barrier_to_nonradiative_capture_eV": 0.8, "emission_peak_if_radiative_eV": 0.83, "emission_width_at_300_K_eV": 0.26}}}, "DD-RSH-CAM": {"method": {"name": "DD-RSH-CAM supercell at one k-point, with the atoms relaxed from where r²SCAN left them after a search in PBEsol, and corrected for its size, with r²SCAN's changes of energy in a larger supercell of 96 atoms at four k-points", "program": "Our DFT code, after the semilocal runs in VASP 6.6.1, with our own scripts for the search, the relaxations and the size correction", "known_error": "As it's run here, against 31 measured levels of 4d and 5d metals on a site (21 in Si or Ge), this method was 0.17 eV off on average, or 13% of the gap (32% at worst), and mostly too high, where guessing mid-gap is 25% off. Any that it didn't find in the gap (6) count as at its edge. That passed our mark. It gave no value for 2 more. The tests of the method as it's run here weren't blind: the calculation, and our rules for which values count, were refined after results on those cases had been seen, though nothing was fitted to them."}, "values": {"host_band_gap_eV": 2.01, "stable_charges": [1, 0, -1, -2], "transition_levels": [{"charges": "+1/0", "above_valence_band_eV": 0.18, "below_conduction_band_eV": 1.84}, {"charges": "0/-1", "above_valence_band_eV": 0.83, "below_conduction_band_eV": 1.18}, {"charges": "-1/-2", "above_valence_band_eV": 1.47, "below_conduction_band_eV": 0.54}], "capture_of_a_carrier": {"check_of_the_relaxation_energy": {"method": "r²SCAN in VASP, on its own structures, corrected for each cell's size", "in_the_first_supercell_at_one_k_point_eV": 0.2, "in_96_atoms_with_four_k_points_eV": 0.17}, "charge_before": 0, "captures": "electron", "zero_phonon_line_eV": 1.18, "relaxation_energy_eV": 0.23, "mean_phonon_energy_meV": 24, "huang_rhys_factor": 9.5, "classical_barrier_to_nonradiative_capture_eV": 1.01, "emission_peak_if_radiative_eV": 0.95, "emission_width_at_300_K_eV": 0.26}}}}, "agreement": "The functionals r²SCAN, HSE06 and DD-RSH-CAM agree that this defect can turn positive (a donor level) or negative (an acceptor level), and that it is stable at a charge of +1, 0, −1 and −2. A level counts here however deep it is, and needn't dope the crystal. Further charges may be stable in r²SCAN. Of the levels that can be compared, (0/−1) differs most: r²SCAN, HSE06 and DD-RSH-CAM put it 48%, 43% and 41% of the way up their gaps, and differ by 7% of the gap. These results aren't independent: the hybrids start from r²SCAN's structures and spins, or from each other's, and try no other charge, and r²SCAN takes HSE06's band edges.", "formation_energy_from_the_elements_in_mid_gap": {"about": "The guest comes from its element at 0 K, and any atom that it replaces returns to its own, so no compound limits their chemical potentials. The Fermi level is in the middle of HSE06's gap, and each method has its own lowest charge there. The elements have r²SCAN's structures and magnetic orders in each method, but for weak moments and moves worth under 0.05 eV, and any change that r²SCAN found in a larger supercell is added in each. Unless it's noted otherwise, the r²SCAN and rev-vdW-DF2 values are VASP's, shifted by our DFT code's difference from it on single points in r²SCAN. The HSE06 value comes from the same code and supercells as its levels, with no dispersion forces. The rev-vdW-DF2 value comes from single points in VASP on r²SCAN's structures and spins, at each charge within 0.5 eV of the lowest in r²SCAN. HSE06's and rev-vdW-DF2's formation energies haven't been checked against measurements. HSE06's value rests on elemental Pd, and a hybrid is poorly suited to a metal with partly filled d bands.", "r²SCAN": {"program": "VASP, shifted towards our DFT code", "charge": -1, "energy_eV": 2.48}, "HSE06": {"program": "our DFT code", "charge": -1, "energy_eV": 2.28, "by_charge_with_fermi_level_at_valence_band_top_eV": {"+1": 2.27, "0": 2.4, "−1": 3.2, "−2": 4.6}}, "rev-vdW-DF2": {"program": "VASP, shifted towards our DFT code", "charge": -1, "energy_eV": 2.33}, "agreement": {"on_the_sign": "they agree", "spread_eV": 0.2, "spread_as_percent_of_the_mean_size": 8}}, "explaining_quantities": {"about": "These are for the first supercell, and the charges that came out stable, except those whose energy is only an estimate. Each functional relaxes from the last one's structure, and stops once it's predicted to gain under 8 meV more (16 in r²SCAN, after its first step), so distances may be a few hundredths of an Å off its own minimum, or still the last one's. One k-point can split bonds that should be equal, by as much as 6% for a soft centre in a narrow gap, and so a splitting of that size doesn't show a real distortion. A guest's move off its site may be false too. Orbitals are Kohn–Sham ones at the supercell's one k-point, which misses the band edges, and count from that functional's own valence-band top with no correction for the cell's charge, so they aren't transition levels. The nearest atoms needn't all be bonded.", "host_band_edges_on_r²SCAN's_structure_with_the_mean_potentials_aligned": {"r²SCAN": {"valence_band_top_eV": 0.0, "conduction_band_bottom_eV": 1.45}, "HSE06": {"valence_band_top_eV": -0.2, "conduction_band_bottom_eV": 1.65}}, "host_static_permittivity_in_r²SCAN_principal_values": [11.8, 11.8, 11.8], "r²SCAN": {"moments_and_shares": "within VASP's atomic spheres", "nearest_atoms_of_the_replaced_atom_Å": {"As": [2.45, 2.45, 2.46, 2.45]}, "by_charge": {"+2": {"is_settled": false, "nearest_atoms_Å": {"As": [2.43, 2.44, 2.44, 2.45]}, "guest_off_its_site_Å": 0.01, "largest_move_of_a_host_atom_Å": 0.09, "the_cell's_moment_μB": 1, "moment_on_the_guest_μB": 0.26, "highest_filled_orbital": {"eV": -0.16, "percent_on_the_guest": 31}, "lowest_empty_orbital": {"eV": 0.23, "percent_on_the_guest": 32}}, "+1": {"is_settled": false, "nearest_atoms_Å": {"As": [2.41, 2.42, 2.45, 2.47]}, "guest_off_its_site_Å": 0.19, "largest_move_of_a_host_atom_Å": 0.2, "the_cell's_moment_μB": 0, "highest_filled_orbital": {"eV": -0.02, "percent_on_the_guest": 34}, "lowest_empty_orbital": {"eV": 0.46, "percent_on_the_guest": 30}}, "0": {"is_settled": false, "nearest_atoms_Å": {"As": [2.46, 2.46, 2.47, 2.47]}, "guest_off_its_site_Å": 0.03, "largest_move_of_a_host_atom_Å": 0.04, "the_cell's_moment_μB": 3, "moment_on_the_guest_μB": 0.8, "highest_filled_orbital": {"eV": 0.33, "percent_on_the_guest": 26}, "lowest_empty_orbital": {"eV": 0.64, "percent_on_the_guest": 44}}, "-1": {"is_settled": false, "nearest_atoms_Å": {"As": [2.45, 2.45, 2.46, 2.47]}, "guest_off_its_site_Å": 0.12, "largest_move_of_a_host_atom_Å": 0.12, "the_cell's_moment_μB": 2, "moment_on_the_guest_μB": 0.62, "highest_filled_orbital": {"eV": 0.48, "percent_on_the_guest": 32}, "lowest_empty_orbital": {"eV": 0.96, "percent_on_the_guest": 47}}, "-2": {"nearest_atoms_Å": {"As": [2.43, 2.44, 2.46, 2.46]}, "guest_off_its_site_Å": 0.03, "largest_move_of_a_host_atom_Å": 0.1, "the_cell's_moment_μB": 1, "moment_on_the_guest_μB": 0.35, "highest_filled_orbital": {"eV": 0.87, "percent_on_the_guest": 50}, "lowest_empty_orbital": {"eV": 1.27, "percent_on_the_guest": 49}}}}, "HSE06": {"moments_and_shares": "Hirshfeld's and Voronoi's, in our DFT code", "nearest_atoms_of_the_replaced_atom_Å": {"As": [2.45, 2.45, 2.46, 2.45]}, "by_charge": {"+1": {"nearest_atoms_Å": {"As": [2.4, 2.41, 2.45, 2.46]}, "guest_off_its_site_Å": 0.21, "largest_move_of_a_host_atom_Å": 0.23, "the_cell's_moment_μB": 0, "highest_filled_orbital": {"eV": -0.19, "percent_on_the_guest": 16}, "lowest_empty_orbital": {"eV": 0.75, "percent_on_the_guest": 20}}, "0": {"no_atom_moved_in_this_functional": true, "nearest_atoms_Å": {"As": [2.46, 2.46, 2.47, 2.47]}, "guest_off_its_site_Å": 0.03, "largest_move_of_a_host_atom_Å": 0.04, "the_cell's_moment_μB": 3, "moment_on_the_guest_μB": 0.89, "highest_filled_orbital": {"eV": 0.22, "percent_on_the_guest": 13}, "lowest_empty_orbital": {"eV": 1.02, "percent_on_the_guest": 29}}, "-1": {"nearest_atoms_Å": {"As": [2.44, 2.45, 2.46, 2.46]}, "guest_off_its_site_Å": 0.13, "largest_move_of_a_host_atom_Å": 0.13, "the_cell's_moment_μB": 2, "moment_on_the_guest_μB": 0.7, "highest_filled_orbital": {"eV": 0.36, "percent_on_the_guest": 16}, "lowest_empty_orbital": {"eV": 1.35, "percent_on_the_guest": 33}}, "-2": {"nearest_atoms_Å": {"As": [2.43, 2.43, 2.46, 2.47]}, "guest_off_its_site_Å": 0.04, "largest_move_of_a_host_atom_Å": 0.12, "the_cell's_moment_μB": 1, "moment_on_the_guest_μB": 0.41, "highest_filled_orbital": {"eV": 0.69, "percent_on_the_guest": 29}, "lowest_empty_orbital": {"eV": 1.73, "percent_on_the_guest": 35}}}}, "DD-RSH-CAM": {"moments_and_shares": "Hirshfeld's and Voronoi's, in our DFT code", "nearest_atoms_of_the_replaced_atom_Å": {"As": [2.45, 2.45, 2.45, 2.45]}, "by_charge": {"+1": {"nearest_atoms_Å": {"As": [2.4, 2.4, 2.44, 2.45]}, "guest_off_its_site_Å": 0.22, "largest_move_of_a_host_atom_Å": 0.23, "the_cell's_moment_μB": 0, "highest_filled_orbital": {"eV": -0.21, "percent_on_the_guest": 14}, "lowest_empty_orbital": {"eV": 0.87, "percent_on_the_guest": 18}}, "0": {"no_atom_moved_in_this_functional": true, "nearest_atoms_Å": {"As": [2.46, 2.46, 2.46, 2.47]}, "guest_off_its_site_Å": 0.03, "largest_move_of_a_host_atom_Å": 0.04, "the_cell's_moment_μB": 3, "moment_on_the_guest_μB": 0.91, "highest_filled_orbital": {"eV": 0.19, "percent_on_the_guest": 11}, "lowest_empty_orbital": {"eV": 1.17, "percent_on_the_guest": 29}}, "-1": {"nearest_atoms_Å": {"As": [2.44, 2.45, 2.46, 2.46]}, "guest_off_its_site_Å": 0.14, "largest_move_of_a_host_atom_Å": 0.14, "the_cell's_moment_μB": 2, "moment_on_the_guest_μB": 0.76, "highest_filled_orbital": {"eV": 0.31, "percent_on_the_guest": 13}, "lowest_empty_orbital": {"eV": 1.55, "percent_on_the_guest": 34}}, "-2": {"nearest_atoms_Å": {"As": [2.43, 2.43, 2.46, 2.47]}, "guest_off_its_site_Å": 0.05, "largest_move_of_a_host_atom_Å": 0.12, "the_cell's_moment_μB": 1, "moment_on_the_guest_μB": 0.47, "highest_filled_orbital": {"eV": 0.64, "percent_on_the_guest": 26}, "lowest_empty_orbital": {"eV": 1.99, "percent_on_the_guest": 37}}}}}, "structure": {"host": {"relaxed_in": "r²SCAN", "relaxed_by": "our DFT code", "cell": {"a": 4.014, "c": 5.669}, "sites": [["Ga", "1a", 0, 0, 0], ["Al", "1c", 0.5, 0.5, 0.5], ["As", "2g", 0, 0.5, 0.2507]], "starting_structure": "an ordered model of a disordered alloy, made by putting other elements into a structure from the Materials Project or the Crystallography Open Database and relaxing it with the learned potential PET-OMat"}, "defect_in_r²SCAN": {"supercell_vectors_Å": [[-4.014, -8.028, -5.669], [4.014, -8.028, 5.669], [-8.028, 4.014, 5.669]], "the_16_nearest_atoms_from_the_guest_by_charge_Å": {"+2, not settled": [["As", 2.02, 0.0, -1.36], ["As", -2.03, 0.01, -1.36], ["As", -0.02, 2.01, 1.38], ["As", 0.0, -2.03, 1.36], ["Ga", 2.02, 1.97, 2.79], ["Ga", 2.02, -2.0, 2.79], ["Ga", -2.04, -1.99, 2.79], ["Ga", 1.96, -2.03, -2.82], ["Ga", -2.04, 1.99, 2.81], ["Ga", 1.99, 2.04, -2.82], ["Ga", -1.99, -2.02, -2.85], ["Ga", -1.99, 2.03, -2.85], ["Al", 4.06, -0.02, 0.02], ["Al", 0.0, -4.06, -0.08], ["Al", -0.01, 4.06, -0.06], ["Al", -4.07, 0.01, 0.03]], "+1, not settled": [["As", 2.15, 0.01, -1.09], ["As", -2.15, 0.01, -1.1], ["As", -0.02, 1.93, 1.51], ["As", 0.0, -1.95, 1.51], ["Ga", 2.0, -1.99, -2.57], ["Ga", 2.01, 2.01, -2.57], ["Ga", -2.01, -1.99, -2.61], ["Ga", -2.02, 2.01, -2.61], ["Al", 0.02, -4.03, 0.12], ["Al", -0.04, 4.03, 0.14], ["Ga", 2.01, 1.96, 2.95], ["Ga", 2.0, -1.97, 2.96], ["Ga", -2.02, 1.96, 2.97], ["Ga", -2.01, -1.98, 2.97], ["Al", -4.17, 0.01, 0.22], ["Al", 4.18, -0.02, 0.21]], "0, not settled": [["As", -2.0, -0.01, -1.44], ["As", 1.99, 0.0, -1.45], ["As", -0.01, 2.03, 1.41], ["As", -0.01, -2.04, 1.4], ["Ga", 2.0, 2.01, 2.81], ["Ga", 1.99, -2.02, 2.81], ["Al", 3.99, -0.01, -0.01], ["Ga", -2.01, 2.01, 2.82], ["Al", -4.01, -0.01, -0.02], ["Ga", -2.01, -2.02, 2.82], ["Al", 0.0, 4.01, -0.03], ["Ga", -2.0, 2.0, -2.86], ["Al", -0.01, -4.02, -0.03], ["Ga", 1.99, -2.02, -2.86], ["Ga", 2.0, 2.0, -2.87], ["Ga", -2.01, -2.01, -2.86]], "-1, not settled": [["As", 2.12, 0.0, -1.23], ["As", -2.1, 0.0, -1.26], ["As", 0.02, 1.96, 1.5], ["As", 0.02, -1.96, 1.5], ["Ga", 2.04, -1.97, -2.67], ["Ga", 2.04, 1.98, -2.67], ["Ga", -2.03, -1.97, -2.69], ["Ga", -2.03, 1.98, -2.69], ["Al", 0.03, -3.99, 0.12], ["Al", -0.02, 3.99, 0.13], ["Ga", -1.97, 2.0, 2.93], ["Ga", -1.97, -2.0, 2.93], ["Al", -4.08, 0.01, 0.11], ["Ga", 2.0, 2.02, 2.93], ["Ga", 2.0, -2.01, 2.93], ["Al", 4.11, 0.0, 0.12]], "-2": [["As", 0.0, 1.92, 1.49], ["As", 0.01, -1.94, 1.47], ["As", -2.01, -0.02, -1.41], ["As", 2.03, -0.03, -1.4], ["Al", -0.01, 3.9, 0.05], ["Al", 0.01, -3.93, 0.05], ["Ga", 2.03, 1.93, -2.81], ["Ga", -2.05, 1.94, -2.81], ["Al", -3.99, -0.02, -0.04], ["Ga", -2.04, -1.98, -2.81], ["Al", 4.0, 0.0, -0.01], ["Ga", 2.06, -1.98, -2.82], ["Ga", -1.97, -2.02, 2.87], ["Ga", -1.97, 2.03, 2.88], ["Ga", 1.98, 2.03, 2.88], ["Ga", 1.98, -2.05, 2.88]]}}}, "notes": {"on all the methods": ["Charges from +3 to −3 were calculated, in a supercell of 48 atoms whose images lie 10.6 Å apart. There, at one mean-value k-point, away from Γ, VASP relaxed 67 defect structures with PBEsol, and then, with r²SCAN, the best at each charge that the defect held. A relaxation stops, often at its first step in the second functional, once it is predicted to gain under 4 meV more in the first or 8 meV in the second (16 after its first step), and that gain is counted. One that runs out of steps may have up to 50 meV left. The size correction (after Kumagai and Oba) uses a static permittivity of 11.8. Of the structures in PBEsol, 40 began from random distortions, at charges of +2, +1, 0, −1, −2 and −3. Where PBEsol left other forms near the best there, the lowest few were relaxed in r²SCAN too. That stage found no clearly lower state that is counted.", "Only the nearest neighbours are listed, so longer bonds may be left out.", "Every value leaves out spin–orbit coupling, which in r²SCAN narrows the host's gap by 0.10 eV (7%).", "The host was relaxed with its symmetry kept. On a coarser k-mesh that both codes took, VASP's gap with the supercell's PAW files differs from our DFT code's in HSE06 by −0.003 eV (−0.2%), and in DD-RSH-CAM by −0.003 eV (−0.2%).", "DD-RSH-CAM's share of exact exchange comes from the electronic permittivity in r²SCAN, and wasn't made self-consistent. Fitted to the screening in the random-phase approximation on r²SCAN's bands, its inverse range is 1.20 Å⁻¹.", "The search can still miss a lower structure. In 91 settled defects of a random sample, twelve further random starting structures at each charge that they held lowered the least energy at some Fermi level by over 0.1 eV in 11, in r²SCAN's first supercell. The median of those falls was 0.4 eV (17% of the gap), and the largest 1.9 eV. Counting unstable charges too, 27 of 424 states fell by over 0.1 eV. This record's values include no such further random structures.", "To scale any error here, 0.1 eV is 5.4% of this crystal's gap in HSE06. The tests and other runs of ours that the methods' notes cite mostly used earlier builds of the programs."], "on r²SCAN": ["Aligned by the mean electrostatic potential, HSE06's valence-band top lies 0.20 eV below r²SCAN's, and its conduction-band bottom 0.19 eV above r²SCAN's, whose gap is 1.45 eV with the supercell's settings. Unless it is said below, a deep level stays put while those edges move, so its depth changes by that edge's shift.", "With r²SCAN, VASP also relaxed the states that are stable or nearly so in a larger supercell, of 96 atoms whose images lie 13.9 Å apart, and corrected them likewise. That changed their energies by +0.20 eV at +2, +0.27 eV at +1, +0.06 eV at 0, +0.08 eV at −1, +0.07 eV at −2 and −0.09 eV at −3. In that cell they and the perfect crystal were last relaxed with four k-points in place of one, which by itself changed their energies by up to 0.20 eV. The results include those changes, while the structures and the relaxation that follows a capture are the first cell's. Any other charge takes the change of the nearest one that was repeated. Counting from the valence-band top, the first cell alone gave (+1/0) at 0.46 eV; (0/−1) at 0.86 eV; (−1/−2) at 1.47 eV. Not all of that is settled. A still larger cell might move (+1/0) by up to as much again, either way.", "It isn't clear whether one of its orbitals shifts with a band edge from r²SCAN to HSE06, which leaves its level (+2/+1) unsettled.", "At a charge of −1, with two unpaired electrons and 47% of the atoms' spin on one Pd, it has 4 As at 2.46 Å, where Al had 4 As at 2.45 Å. At a charge of −2, with one unpaired electron and 51% of the atoms' spin on one Pd, it has 4 As at 2.43 to 2.46 Å, where Al had 4 As at 2.45 Å. At a charge of 0, with three unpaired electrons and 42% of the atoms' spin on one Pd, it has 4 As at 2.47 Å, where Al had 4 As at 2.45 Å. At a charge of +1, it has 4 As at 2.41 to 2.47 Å, where Al had 4 As at 2.45 Å. At a charge of +2, with one unpaired electron and 60% of the atoms' spin on one Pd and one As, it has 4 As at 2.44 Å, where Al had 4 As at 2.45 Å.", "These energies put the crystal 4 meV per atom above its competing phases of other formulas, which is within the functional's error, so it is taken as level with them, which narrows the chemical potentials' range or fixes them.", "At a charge of 0 the defect can capture an electron from the conduction-band bottom, which frees 0.96 eV. The atoms then move, by 3.2 amu^½ Å in mass-weighted distance, and give 0.20 eV to phonons, so the emission peaks at 0.76 eV. Of that relaxation, 0.04 eV is the correction for the cell's size, mostly for the ions' polarisation beyond it. The motion and its forces are only those within the cell. By the forces that set off that motion, the phonons' mean energy is 24 meV, and so the Huang–Rhys factor is 8.2. That makes the band 0.16 eV wide at half its height in the cold, and 0.25 eV at 300 K. The two states' parabolas cross 0.73 eV up, which is the classical barrier to capture without light. Any error in HSE06's gap passes into these energies. Stiff modes rule the phonons' mean energy, so the Huang–Rhys factor is a lower bound. This isn't the light of a transition within Pd's own d or f shells, which wasn't calculated. In our tests of an earlier version of this method in GaN, emission peaks were 0.15 to 0.9 eV too low, or 4 to 26% of its gap.", "Where Pd has a partly filled d or f shell, its levels are less sure, since r²SCAN misplaces such a shell. The spin isn't settled, since in the first supercell, with two unpaired electrons the charge of +1 lies only about 0.02 eV higher than with none; and with one unpaired electron the charge of 0 lies only about 0.01 eV higher than with three; and with no unpaired electrons the charge of −1 lies only about 0.08 eV higher than with two.", "The energy at a charge of +2 turns on whether one of its orbitals shifts with a band edge from r²SCAN to HSE06, so neither that nor its levels are settled. Whether a charge more positive than +1 is stable isn't known, since that turns on an energy that this method can't give.", "These numbers aren't settled, and are only for information. With the Fermi level at the valence-band top, the formation energy came out at 2.69 eV at a charge of +3 and 1.86 eV at +2. Counted from the valence-band top, the runs put the level (+2/+1) at 0.05 eV.", "The chemical potentials rest on energies at 0 K in r²SCAN, by our DFT code, of the elements, the host and any competing phases, each relaxed within its symmetry and searched for lower magnetic states in small cells. Those phases were picked from lists of known and predicted crystals by earlier calculations and learned potentials' estimates, so one may have been missed. Unmeasured cells that seem to be only the host with a little of the guest weren't counted."], "on HSE06": ["Our DFT code then relaxed the perfect cell and ten of the defect's structures in HSE06, on the same lattice. The perfect cell's atoms hardly moved. The valence-band top and the gap of 1.85 eV are HSE06's by our DFT code for the crystal's own cell, whose atoms were relaxed likewise, but on a k-mesh and with its symmetry kept. That hardly changed the gap.", "At each structure's end our DFT code searched for a lower electronic state, with the net spin free. The atoms were held in that search, so it can miss a state that is lower only once they have moved. For the states that count it found none more than 0.03 eV lower.", "With r²SCAN, VASP also relaxed the states that are stable or nearly so in a larger supercell, of 96 atoms whose images lie 13.9 Å apart, and corrected them likewise. That changed their energies by +0.20 eV at +2, +0.27 eV at +1, +0.06 eV at 0, +0.08 eV at −1, +0.07 eV at −2 and −0.09 eV at −3. In that cell they and the perfect crystal were last relaxed with four k-points in place of one, which by itself changed their energies by up to 0.20 eV. HSE06 wasn't run in that cell, and its energies at those charges are given the same changes. A still larger cell might move a level by up to as much again, either way. Any other charge takes the change of the nearest one that was repeated.", "As the Fermi level rises through the gap, the defect's charge goes from +1 to 0, then −1, then −2. (+1/0) lies 0.14 eV above the valence-band top and 1.71 eV below the conduction-band bottom. (0/−1) lies 0.80 eV above the valence-band top and 1.04 eV below the conduction-band bottom. (−1/−2) lies 1.40 eV above the valence-band top and 0.45 eV below the conduction-band bottom.", "Counting from the valence-band top, the study from r²SCAN's energies, in the same gap, has (+2/+1) at 0.05 eV; (+1/0) at 0.25 eV; (0/−1) at 0.89 eV; (−1/−2) at 1.45 eV. Not all of that study's levels are settled.", "At a charge of −1, with two unpaired electrons and 35% of the atoms' spin on one Pd, it has 4 As at 2.45 Å, where Al had 4 As at 2.45 Å. At a charge of 0, with three unpaired electrons, it has 4 As at 2.47 Å, where Al had 4 As at 2.45 Å. At a charge of −2, with one unpaired electron and 41% of the atoms' spin on one Pd, it has 4 As at 2.43 to 2.47 Å, where Al had 4 As at 2.45 Å. At a charge of +1, it has 4 As at 2.40 to 2.46 Å, where Al had 4 As at 2.45 Å.", "The defect's own relaxation in HSE06 gained 0.01 eV at +3, 0.01 eV at +2, 0.01 eV at +1, 0.00 eV at 0, 0.00 eV at −1, 0.01 eV at −2 and 0.00 eV at −3.", "At a charge of 0 the defect can capture an electron from the conduction-band bottom, which frees 1.04 eV. The atoms then move, by 3.5 amu^½ Å in mass-weighted distance, and give 0.21 eV to phonons, so the emission peaks at 0.83 eV. Of that relaxation, 0.04 eV is the correction for the cell's size, mostly for the ions' polarisation beyond it. The motion and its forces are only those within the cell. By the forces that set off that motion, the phonons' mean energy is 24 meV, and so the Huang–Rhys factor is 8.9. That makes the band 0.17 eV wide at half its height in the cold, and 0.26 eV at 300 K. The two states' parabolas cross 0.80 eV up, which is the classical barrier to capture without light. Any error in HSE06's gap passes into these energies. Stiff modes rule the phonons' mean energy, so the Huang–Rhys factor is a lower bound. This isn't the light of a transition within Pd's own d or f shells, which wasn't calculated. This hybrid's light, as it's calculated here, wasn't checked against measurement.", "Where Pd has a partly filled d or f shell, its levels are less sure, since its starting structures and spins come from semilocal functionals, and a hybrid too can misplace such a shell."], "on DD-RSH-CAM": ["Our DFT code then relaxed the perfect cell and ten of the defect's structures in DD-RSH-CAM, on the same lattice. The perfect cell's atoms moved by up to 0.01 Å, which gained 0.01 eV, and the defect's structures were given the same moves beforehand. The valence-band top and the gap of 2.01 eV are DD-RSH-CAM's by our DFT code for the crystal's own cell, whose atoms were relaxed likewise, but on a k-mesh and with its symmetry kept. That narrowed the gap by 0.01 eV. DD-RSH-CAM's share of exact exchange falls from 100% at short range to 10% at long range, which is the inverse of the crystal's electronic permittivity, and is half way between at 0.4 Å.", "At each structure's end our DFT code searched for a lower electronic state, with the net spin free. The atoms were held in that search, so it can miss a state that is lower only once they have moved. For the states that count it found none more than 0.03 eV lower.", "With r²SCAN, VASP also relaxed the states that are stable or nearly so in a larger supercell, of 96 atoms whose images lie 13.9 Å apart, and corrected them likewise. That changed their energies by +0.20 eV at +2, +0.27 eV at +1, +0.06 eV at 0, +0.08 eV at −1, +0.07 eV at −2 and −0.09 eV at −3. In that cell they and the perfect crystal were last relaxed with four k-points in place of one, which by itself changed their energies by up to 0.20 eV. DD-RSH-CAM wasn't run in that cell, and its energies at those charges are given the same changes. A still larger cell might move a level by up to as much again, either way. Any other charge takes the change of the nearest one that was repeated.", "As the Fermi level rises through the gap, the defect's charge goes from +1 to 0, then −1, then −2. (+1/0) lies 0.18 eV above the valence-band top and 1.84 eV below the conduction-band bottom. (0/−1) lies 0.83 eV above the valence-band top and 1.18 eV below the conduction-band bottom. (−1/−2) lies 1.47 eV above the valence-band top and 0.54 eV below the conduction-band bottom.", "Counting from the valence-band top, the study from r²SCAN's energies, in HSE06's gap of 1.8 eV, has (+2/+1) at 0.05 eV; (+1/0) at 0.25 eV; (0/−1) at 0.89 eV; (−1/−2) at 1.45 eV. That puts (+2/+1) 1.79 eV, (+1/0) 1.60 eV, (0/−1) 0.96 eV and (−1/−2) 0.40 eV below HSE06's conduction-band bottom. Not all of that study's levels are settled.", "At a charge of −1, with two unpaired electrons and 38% of the atoms' spin on one Pd, it has 4 As at 2.45 Å, where Al had 4 As at 2.45 Å. At a charge of 0, with three unpaired electrons and 30% of the atoms' spin on one Pd, it has 4 As at 2.46 Å, where Al had 4 As at 2.45 Å. At a charge of −2, with one unpaired electron and 47% of the atoms' spin on one Pd, it has 4 As at 2.43 to 2.47 Å, where Al had 4 As at 2.45 Å. At a charge of +1, it has 4 As at 2.40 to 2.45 Å, where Al had 4 As at 2.45 Å.", "The defect's own relaxation in DD-RSH-CAM gained 0.01 eV at +3, 0.01 eV at +2, 0.01 eV at +1, 0.00 eV at 0, 0.01 eV at −1, 0.01 eV at −2 and 0.01 eV at −3.", "At a charge of 0 the defect can capture an electron from the conduction-band bottom, which frees 1.18 eV. The atoms then move, by 3.7 amu^½ Å in mass-weighted distance, and give 0.23 eV to phonons, so the emission peaks at 0.95 eV. Of that relaxation, 0.04 eV is the correction for the cell's size, mostly for the ions' polarisation beyond it. The motion and its forces are only those within the cell. By the forces that set off that motion, the phonons' mean energy is 24 meV, and so the Huang–Rhys factor is 9.5. That makes the band 0.17 eV wide at half its height in the cold, and 0.26 eV at 300 K. The two states' parabolas cross 1.0 eV up, which is the classical barrier to capture without light. Any error in DD-RSH-CAM's gap passes into these energies. Stiff modes rule the phonons' mean energy, so the Huang–Rhys factor is a lower bound. This isn't the light of a transition within Pd's own d or f shells, which wasn't calculated. This hybrid's light, as it's calculated here, wasn't checked against measurement.", "Where Pd has a partly filled d or f shell, its levels are less sure, since its starting structures and spins come from semilocal functionals, and a hybrid too can misplace such a shell."]}, "run_times": ["HSE06 single point, with a search for lower states, in our DFT code, 2 runs (48 atoms): 235 to 385 s each on 8 vCPUs (AMD EPYC, Intel Xeon).", "HSE06 relaxation, with a search for lower states, in our DFT code, 12 runs (48 atoms): 103 to 1,300 s each on 8 vCPUs (AMD EPYC, Intel Xeon).", "HSE06 band edges of the host in our DFT code, 2 runs (4 atoms): 6 to 10 s each on 16 vCPUs (AMD EPYC, Intel Xeon).", "HSE06 relaxation of the host's own cell in our DFT code (4 atoms): 9 s on 8 vCPUs (AMD EPYC).", "DD-RSH-CAM single point, with a search for lower states, in our DFT code, 2 runs (48 atoms): 261 to 611 s each on 8 vCPUs (AMD EPYC).", "DD-RSH-CAM relaxation, with a search for lower states, in our DFT code, 12 runs (48 atoms): 252 to 3,214 s each on 8 vCPUs (AMD EPYC, Intel Xeon).", "DD-RSH-CAM band edges of the host in our DFT code, 2 runs (4 atoms): 14 to 33 s each on 16 vCPUs (AMD EPYC, Intel Xeon).", "DD-RSH-CAM relaxation of the host's own cell in our DFT code (4 atoms): 11 s on 8 vCPUs (AMD EPYC).", "HSE06 single point of a reference in our DFT code, 2 runs (1 atoms): 7 to 12 s each on 8 vCPUs (AMD EPYC).", "r²SCAN single point, with a search for lower states, in our DFT code, 6 runs (48 atoms): 27 to 83 s each on 8 vCPUs (AMD EPYC, Intel Xeon).", "r²SCAN single point of a reference in our DFT code, 2 runs (1 atoms): 2 to 3 s each on 8 vCPUs (AMD EPYC)."]}